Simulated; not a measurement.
{"formula": "Ga2Te3", "space_group": "C2/m", "property": "orbital make-up of the electronic states", "method": {"name": "r²SCAN+rVV10, with Löwdin's projections of the states", "program": "our DFT code", "known_error": "In our tests on 61 crystals, our DFT code and VASP agreed within 0.05 eV on a centre and 1 point on a share nine times in ten, but another choice of orbitals often changes a share by 10 to 60% of itself, and typically moves a centre by 0.1 eV, or by 0.3 for an early metal's d and 0.7 for a metal's p."}, "notes": ["Our DFT code projects the states on free atoms' orbitals, made orthogonal by Löwdin's method, and our own script averages over energy, so counts and shares are approximate.", "A shell's centre is the mean energy of the middle 80% of its filled states, over all its element's atoms, and its marks are the means around their 10% and 90% points. Its count includes its share of the bonds, so a formally empty shell has one too.", "Energies are from the valence-band top, and states are counted down to −17 eV. A shell may have gaps between its marks, so its centre is a mean and needn't be a level. Weight in a distant band can pull a mark far out, and the centre too.", "The shares of the highest filled and the lowest empty state are means over any states that are degenerate with them. Those within 0.3 eV can differ, since a flatter band nearby can outweigh that state.", "The rest of the states lies in shells that aren't named, such as most elements' outer s, or in no orbital, as between the atoms.", "These states are calculated without spin–orbit coupling, which would split Te 5p."], "caution": "The crystal's structure or ground state is in some doubt; see the notes after the results.", "values": {"filled_shells": {"Ga 4s": {"electrons_per_atom": 1.2, "centre_eV": -6.93, "lower_mark_eV": -12.2, "upper_mark_eV": -4.1}, "Ga 4p": {"electrons_per_atom": 1.9, "centre_eV": null, "lower_mark_eV": null, "upper_mark_eV": -1.6}, "Te 5s": {"electrons_per_atom": 1.7, "centre_eV": -10.97, "lower_mark_eV": -12.5, "upper_mark_eV": -5.9}, "Te 5p": {"electrons_per_atom": 4.2, "centre_eV": -2.64, "lower_mark_eV": -5.8, "upper_mark_eV": -0.7}}, "shares_within_0.3_eV_of_the_valence_band_top_percent": {"Te 5p": 96, "Ga 4p": 2, "Te 5s": 1, "the rest": 1}, "shares_within_0.3_eV_of_the_conduction_band_bottom_percent": {"Te 5p": 43, "Ga 4s": 37, "Ga 4p": 11, "Te 5s": 4, "the rest": 5}, "shares_of_the_highest_filled_state_percent": {"Te 5p": 98, "the rest": 1}, "shares_of_the_lowest_empty_state_percent": {"Ga 4s": 41, "Te 5p": 36, "Ga 4p": 12, "Te 5s": 7, "the rest": 4}}, "structure": {"cell": {"a": 14.501, "b": 4.009, "c": 10.93, "beta": 97.63}, "sites": [["Ga", "4i", 0.1674, 0, 0.4153], ["Ga", "4i", 0.3245, 0, 0.9351], ["Te", "4i", 0.1373, 0, 0.9073], ["Te", "4i", 0.349, 0, 0.407], ["Te", "4i", 0.4095, 0, 0.7434]], "relaxed_in": "r²SCAN+rVV10", "starting_structure": "a calculated one from the Open Quantum Materials Database"}, "ground_state": {"method": "r²SCAN+rVV10", "program": "our DFT code", "energy_above_hull_meV_per_atom": 101, "magnetic_order": "none"}, "notes_on_the_results": {"notes": ["Part of Ga 4p lies far down, among the s bands, which pull its lower mark down to −11.7 eV, and can pull its centre too, which comes out at −5.00 eV, so neither is given as a value.", "The remaining notes are on the crystal's structure and ground state.", "The crystal lies 101 meV per atom above another structure of this formula, one from the Materials Project in space group Cc.", "In r²SCAN+rVV10, a gap as narrow as this crystal's is often half the real one, or less."]}, "run_times": {"this_property": ["Our DFT code, r²SCAN+rVV10 single point with density of states (10 atoms, 192 k-points, 980-point k-mesh for the density of states): 45 s on 16 vCPUs (AMD EPYC)."]}}